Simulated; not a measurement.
{"step": "TaBr2* + H* → TaBr* + HBr*", "face": "ε-TaN(10-11)", "about": "Part of a network of reactions for the thermal atomic layer deposition of TaN on itself. The slab was cut from the crystal at rev-vdW-DF2's lattice (a = 5.210, c = 2.913 Å), and is 9.2 Å thick, with its lowest 58% of atoms held and N outermost. In rev-vdW-DF2 it had the lowest surface energy of 12 endings with the film's own formula, of 4 low-index faces that aren't polar, each in its smallest cell. In rev-vdW-DF2's tests of this slab with Cl, CO and an adatom, a finer k-mesh than the energies' moved an energy of adsorption by up to 0.02 eV (0.7%), a wider cell (where the site was the same) by 0.006 eV (0.3%), and more held layers by 0.03 eV (1.1%), where the percentages are of those energies' mean size. Vibrations are taken on a rigid slab, so by the reduced mass the stretch of a bond to one of its N, other than H's, can be a quarter or more too low. The film is taken to be this form of the crystal, though it may grow in another, or be amorphous.", "method": "Plane-wave PAW DFT in our DFT code. rev-vdW-DF2 made the structures and vibrations, from starts that learned potentials proposed, and r²SCAN+rVV10, optB88-vdW and RPBE are single points on those structures. optB88-vdW is close kin to rev-vdW-DF2, so their agreement shows little, and RPBE has no dispersion, so it binds large fragments too weakly. A star marks what is adsorbed. Each fragment is alone in its cell on a clean face, where a film that grows is crowded and rough. Energies are electronic, with no zero-point energy unless they say so. The slab is Ta48N48, with its lowest 56 atoms held, in a cell of 1.12 nm² by 25 Å, with a dipole correction. Its k-mesh is 2×2 shifted for structures and 3×3 shifted for energies, which are extrapolated from a Gaussian smearing of 0.2 eV. Each energy had a search for lower electronic states. rev-vdW-DF2's also tested for a magnet, and the other methods have spin only where it found one. Wavenumbers are with the slab held still, so by the reduced mass the stretch of a bond to one of its atoms is too low, by up to about half where that atom is much the lighter. Reactants and products are each at their lowest found, and apart, from runs that aren't among those timed here. Atoms count as bonded within 1.22 times the sum of their covalent radii plus 0.1 Å, and hollows of different stacking aren't told apart.", "search": "The learned potential PET-MAD began 36 scans and 80 guesses with the bonds half made, and refined the lowest. DFT tried 1 of the lowest paths, and a lower one may exist. Moves between sites and conformers are taken to be faster than the step. One calculator jumped between all these structures, which is the likely cause of any warning on its trajectory's energy.", "known_errors": ["Against 15 barriers of small molecules on Ru, Rh, Ir and NiAl, derived from measurements (three are those of functionals that match molecular beams, one of them RPBE), the mean absolute error was 0.41 eV (46% of the mean size) in rev-vdW-DF2, 0.50 (55%) in r²SCAN+rVV10, 0.35 (39%) in optB88-vdW and 0.16 (18%) in RPBE. On average rev-vdW-DF2 put the 7 from the gas 0.56 eV (77%) too low, the 5 splittings on the surface 0.29 eV (31%) too low and the 3 recombinations 0.28 eV (22%) too high. In rev-vdW-DF2, 29 differences between them of over 0.2 eV (0.87 on average) were 58% off, and 86% had the right sign. So rev-vdW-DF2 missed our pass mark (0.2 eV and 25%, with differences under 50% off and 85% right in sign). RPBE met it. Trends between faces are barely tested. No measured case had a halogen, a precursor or a large ligand, or was on Mo or a silicide.", "In all 26 whole reactions that were checked against tabulated enthalpies (of metal halides, carbonyls and RuO₄), all four methods put the way from the gaseous precursor to the film too far uphill, by a mean 1.6 to 1.9 eV a molecule (47% to 57% of the mean size). Their spread doesn't show this error, and how it's shared among the steps is unknown.", "A random 162 steps were searched again on PET-MAD alone, about three times as hard and from another seed. In rev-vdW-DF2 its top was over 0.1 eV lower (about 14% of a typical barrier) in 24, and that much higher in 11. Only 10 of the lower ones were converged saddles that lead to the products, and those were at most 0.5 eV lower.", "As a test of the program alone, VASP made r²SCAN+rVV10 single points on the same structures for 1099 steps of smaller fragments without spin. Its barriers differed from our DFT code's by a mean 0.004 eV (0.6% of their mean size), and by at most 0.03."], "outcome": "On the lowest proposed path DFT couldn't converge this step's saddle, so the barrier is only an estimate, which may be too high or too low. The top is no stationary point: DFT relaxed it with its reacting coordinates held where PET-MAD's path was highest, and with springs on any other bond within the adsorbate that was about to part. Its distances from the slab were held too, as a first relaxation slid away from that point or was otherwise unsound. ", "reaction_energy_eV": {"rev-vdW-DF2": 2.35, "r²SCAN+rVV10": 2.54, "optB88-vdW": 2.36, "RPBE": 2.26, "range": "0.28 eV, 12% of their mean size (0.19 eV without RPBE)", "signs": "agree"}, "in_rev-vdW-DF2": {"apart": {"TaBr2*": "Ta to 2 N and 4 Ta; Br to 1 Ta", "H*": "H to 2 Ta", "TaBr*": "Ta to 2 N and 4 Ta", "HBr*": "Br to 1 Ta"}, "at_the_top": {"bonds_to_the_slab_Å": {"Ta1–N(s)": [1.97, 2.06], "Ta1–Ta(s)": [2.75, 2.94, 3.17, 3.27], "Br3–Ta(s)": [3.27]}, "own_bonds_Å": {"Ta1–Br2": 2.44, "Br3–H4": 1.47}, "bader_charge_e": 0.63, "bader_charges_e": {"Ta1": 1.25, "Br2": -0.57, "Br3": -0.16, "H4": 0.1}, "work_function_eV": {"clean": 4.28, "with_it": 4.63}, "d_band_centre_of_the_bonded_atoms_when_clean_eV": 0.98, "largest_move_of_a_slab_atom_Å": 0.23, "wavenumbers_cm-1": "216i 39i 10 22 42 80 90 150 162 272 367 2057", "structure_Å": "Ta1 0.00 0.00 0.96; Br2 -0.40 0.70 3.26; Br3 4.00 -1.99 2.03; H4 2.90 -1.03 2.05; Ta(s) -1.57 0.10 -1.29; Ta(s) 0.42 -2.55 -0.86; Ta(s) 0.38 2.68 -0.86; N(s) 0.48 0.64 -0.93; Ta(s) 2.56 0.05 -0.50; N(s) -1.09 -1.45 0.20; Ta(s) 3.89 -2.57 -1.19"}}, "run_times": ["a search for a fragment's poses with the learned potential PET-MAD (99 atoms): 523 s on 16 vCPUs (Intel Xeon).", "a search for a step's saddles with the learned potential PET-MAD (100 atoms): 2,469 s on 16 vCPUs (Intel Xeon).", "rev-vdW-DF2 search for a saddle and its ends in our DFT code, with the learned potential PET-MAD choosing the steps (100 atoms): 2,158 s on 16 vCPUs (AMD EPYC).", "rev-vdW-DF2 relaxation of a slab in our DFT code (96 atoms): 72 s on 16 vCPUs (AMD EPYC).", "rev-vdW-DF2 single point on a slab in our DFT code, with a search for lower electronic states, 3 runs (96 to 100 atoms): 51 to 1,066 s each on 16 vCPUs (Intel Xeon).", "r²SCAN+rVV10 single point on a slab in our DFT code, with a search for lower electronic states, 2 runs (96 to 100 atoms): 232 to 514 s each on 16 vCPUs (AMD EPYC, Intel Xeon).", "optB88-vdW single point on a slab in our DFT code, with a search for lower electronic states, 2 runs (96 to 100 atoms): 78 to 182 s each on 16 vCPUs (AMD EPYC).", "RPBE single point on a slab in our DFT code, with a search for lower electronic states, 2 runs (96 to 100 atoms): 83 to 153 s each on 16 vCPUs (AMD EPYC, Intel Xeon).", "rev-vdW-DF2 relaxation of a held top in our DFT code, with the learned potential PET-MAD choosing the steps (100 atoms): 420 s on 16 vCPUs (AMD EPYC).", "rev-vdW-DF2 force constants of an adsorbate by finite differences in our DFT code (100 atoms): 1,220 s on 16 vCPUs (Intel Xeon)."]}